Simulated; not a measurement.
{"formula": "Hf7B6CN2", "space_group": "Cmmm", "property": "Bader charges", "method": {"name": "r²SCAN, with Bader's analysis of the density", "program": "our DFT code", "known_error": "In our tests on over 100 crystals, our DFT code's and VASP's mean charges of an element differed by 0.01 e in the median, and by about 0.3 e at most, in perchlorates, where our DFT code's match a calculation with all the electrons."}, "notes": ["Sites are numbered by element in the order of the structure's list, and are given only where an element's atoms differ by 0.05 e or more.", "A Bader charge is not an oxidation state: in a salt it's usually smaller, and in an alloy it also counts how the atoms share the space.", "Our own script averages the atoms' charges, and gives any maximum of the density on a bond between two like atoms of a non-metal or metalloid to those atoms.", "Electrons between the atoms, as in an electride, count as an atom's unless the density has a maximum there.", "The values leave out spin–orbit coupling."], "structure": {"cell": {"a": 3.177, "b": 33.939, "c": 3.385}, "sites": [["Hf", "2a", 0, 0, 0], ["Hf", "4i", 0, 0.1302, 0], ["Hf", "4i", 0, 0.2903, 0], ["Hf", "4j", 0, 0.4348, 0.5], ["B", "4j", 0, 0.1828, 0.5], ["B", "4j", 0, 0.2365, 0.5], ["B", "4j", 0, 0.345, 0.5], ["C", "2c", 0.5, 0, 0.5], ["N", "4i", 0, 0.0663, 0]], "relaxed_in": "r²SCAN", "starting_structure": "a calculated one, made by putting other elements into a structure from the Materials Project or the Crystallography Open Database and relaxing it with the learned potential PET-OMat"}, "values": {"mean_charges_e": {"Hf": 1.75, "B": -1.02, "C": -2.16, "N": -1.99}, "charges_of_unlike_sites_e": {"Hf1": 2.03, "Hf2": 1.53, "Hf3": 1.72, "Hf4": 1.86, "B1": -0.91, "B2": -0.86, "B3": -1.29}, "mean_basin_volumes_Å3": {"Hf": 12.0, "B": 10.0, "C": 13.5, "N": 12.4}}, "ground_state": {"method": "r²SCAN", "program": "our DFT code", "energy_above_hull_meV_per_atom": 47, "magnetic_order": "none"}, "run_times": {"this_property": ["Our DFT code, r²SCAN single point with Bader charges (16 atoms, 880 k-points): 23 s on 16 vCPUs (AMD EPYC)."]}}